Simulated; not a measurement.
{"material": "amorphous Ti₆₈Nb₃₂ oxide", "family": "optical oxide films and glasses", "design": {"base": "Ti", "second": "Nb", "second_percent": 32, "third": null, "third_percent": 0, "fourth": null, "fourth_percent": 0}, "nominal_atomic_percent": {"Nb": 10.13, "O": 68.35, "Ti": 21.52}, "method": "The learned potential PET-MAD-S 1.6 cooled 6 melts of about 99 atoms (starting temperature 3200 to 3500 K) at 70 to 77 K/ps, with its pressure corrected to DFT's, to 45% of their starting temperature, and then to 300 K in a few ps. r²SCAN+rVV10 then relaxed each glass's atoms and volume at 0 K. Springs kept the hot anions from pairing. So fast a quench leaves more disorder than a real glass has, and the composition may really crystallise or unmix. VASP then calculated the cells in r²SCAN+rVV10 at one k-point, without spin. A cell counts as relaxed if no force is over 0.15 eV/Å. A learned potential proposes how the ions follow a strain or a field, and directions in which it slides are pinned. That can leave one cell's modulus a fifth too high. The moduli are Voigt's averages, an upper bound. Neighbours are counted within 1.32 times the cation's usual distance to its three nearest anions, and their means are over the cations. The mean bond length averages each kind of bond's median. The formation energy is from the elements' crystals and molecules, whose runs had their own cutoff and k-meshes, with no correction. The electrons' responses are plain r²SCAN's. The spectrum is of independent electrons on a finer mesh, with the empty bands raised by HSE06's shift. Tauc's line is fitted where α is 30,000 to 200,000 per cm, and no gap is given where it ends well below the cells' lowest transitions. The index is at 633 nm, from ε∞ in a finite field, with that spectrum's dispersion.", "check_against_measurements": {"summary": "Against measurements on dense films and bulk glasses of oxides and oxynitrides, this method's mean error, and its root-mean-square error in a change, were: density 1% low and 5% (45 cases); Young's modulus 18% low and 21% (29 cases); index 1% high and 3% (34 cases); dielectric constant κ 3% low and 37% (76 cases); Tauc gap 13% low and 23% (31 cases, and 1 with no value). Over amorphous materials of all sorts, they were 1% high and 2% for 50 bond lengths, and 1% high and 13% for 53 coordination numbers. No formation energy or thermal conductivity was compared.", "properties": {"density": {"bar": "met", "least_change_taken_as_resolved": "12%"}, "Young's modulus": {"bar": "missed, with an error in a change of 21% (23% among films), against a bar of 11% and 64% for predicting no change", "least_change_taken_as_resolved": "26%"}, "refractive index": {"bar": "missed, with an error in a change of 4.1% among films, against a bar of 3.5% and 19% for predicting no change", "least_change_taken_as_resolved": "7%"}, "dielectric constant κ": {"bar": "missed, with an error in a change of 37% (45% among films), against a bar of 15% and 90% for predicting no change", "least_change_taken_as_resolved": "57%"}, "Tauc gap": {"bar": "missed, with an error in a change of 23%, against a bar of 9% and 39% for predicting no change", "least_change_taken_as_resolved": "26%"}, "mean bond length": {"bar": "missed, with an error in a change of 2.7% among films, against a bar of 2% and 22% for predicting no change", "least_change_taken_as_resolved": "4%"}, "mean coordination number": {"bar": "missed, with an error in a change of 13% (15% among films), against a bar of 10% and 69% for predicting no change", "least_change_taken_as_resolved": "17%"}}}, "density_g_per_cm3": {"mean": 4.122, "standard_error": 0.025, "cells": 6}, "youngs_modulus_gpa": {"mean": 104.683, "standard_error": 2.83, "cells": 6}, "refractive_index": {"mean": 2.346, "standard_error": 0.016, "cells": 4}, "static_dielectric_constant": {"mean": 28.256, "standard_error": 0.84, "cells": 4}, "tauc_gap_ev": {"mean": 4.067, "standard_error": 0.026, "cells": 4}, "mean_coordination": {"mean": 5.638, "standard_error": 0.049, "cells": 6}, "mean_bond_length_angstrom": {"mean": 1.944, "standard_error": 0.004, "cells": 6}, "formation_energy_ev_per_atom": {"mean": -3.126, "standard_error": 0.003, "cells": 6}, "reuss_lower_bound_on_youngs_modulus_gpa": 95.835, "neighbours": {"Nb": {"O": {"number": 5.85, "median_distance_angstrom": 1.973}}, "O": {"Nb": {"number": 0.865, "median_distance_angstrom": 1.973}, "Ti": {"number": 1.746, "median_distance_angstrom": 1.93}}, "Ti": {"O": {"number": 5.539, "median_distance_angstrom": 1.93}}}, "spectrum": {"note": "Near and below the gap it includes the defect states that so fast a quench leaves.", "photon_energy_ev": [3.1, 3.6, 4.1, 4.6, 5.1, 5.6, 6.1, 6.6, 7.1], "epsilon_2": [0.0, 0.0, 0.088, 1.658, 4.941, 7.004, 7.122, 6.629, 5.911]}, "notes_on_the_results": {"remarks": ["HSE06's highest filled and lowest empty levels at Γ, which may be a defect's, lie 3.83, 3.98, 4.08, 4.14 eV apart in the cells. It puts the six levels on each side of the gap 1.14 eV further apart, on average, than r²SCAN does.", "Tauc's line is fitted to the cells' mean r²SCAN spectrum of independent electrons, raised by that much, where α is 30,000 to 200,000 cm⁻¹. α first reaches 10,000 cm⁻¹ at 4.20 eV and 100,000 cm⁻¹ at 4.55 eV.", "The cells' own indices are 2.299, 2.349, 2.365, 2.371, and those cells' mean density is 4.127 g/cm³."]}, "run_times": ["melt and quench on the learned potential PET-MAD-S 1.6 (with VASP's single points, to correct its pressure), 6 runs (98 to 101 atoms): 5,033 to 6,999 s each on 4 vCPUs (AMD EPYC, Intel Xeon).", "r²SCAN+rVV10 relaxation in VASP, 6 runs (98 to 101 atoms): 640 to 1,915 s each on 16 vCPUs (AMD EPYC).", "r²SCAN response to a field in VASP, 4 runs (98 to 101 atoms): 1,493 to 2,691 s each on 16 vCPUs (AMD EPYC, Intel Xeon).", "r²SCAN response to a field in VASP (again, by damped steps, as the Born charges had missed their sum rule) (98 atoms): 2,204 s on 16 vCPUs (Intel Xeon).", "r²SCAN+rVV10 force constants in VASP, 4 runs (98 to 101 atoms): 825 to 1,284 s each on 16 vCPUs (AMD EPYC).", "r²SCAN+rVV10 elastic constants in VASP, 6 runs (98 to 101 atoms): 1,148 to 2,426 s each on 16 vCPUs (AMD EPYC).", "HSE06 levels in VASP, 4 runs (98 to 101 atoms): 238 to 337 s each on 16 vCPUs (AMD EPYC, Intel Xeon).", "r²SCAN optical spectrum in VASP, 4 runs (98 to 101 atoms): 577 to 1,075 s each on 16 vCPUs (AMD EPYC, Intel Xeon)."]}